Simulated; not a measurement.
{"series": "infrared bands: dissociative adsorption, as the face changes (reaction: Si₂H₆(g) → Si₂H₅* + H*; crystal: Si; cover of the other sites: H)", "what_changes": "the face", "about": "These values are gathered from the members' own records, and the series may have further members that aren't given here. A pair of members is compared in the methods that have both. The methods disagree on it if two put it in opposite orders, each by more than any stated margin, and it's otherwise too close to tell if one is within that margin. Signs are counted likewise. A percentage is null where the mean size is within the margin. Agreement between methods doesn't show that they're right.", "quantities": [{"quantity": "the harmonic wavenumber of the mean M–H stretch of MH₃, after the step, in cm⁻¹", "methods_and_checks": ["Plane-wave PAW DFT on slabs in VASP 6.6.1, with each method's force constants at its own minimum, for the atoms around the named group alone. In the quantity's name, M stands for an added group's central atom, A for one of the face's own atoms other than C, N, O or a chalcogen, and Hal for a halogen. A mean is over r²SCAN+rVV10's modes of that motion, by our code's assignment, whatever their phase or intensity, so neither it nor a highest mode need be where a member's band peaks. The other methods' modes are matched to those. Anharmonicity, which these values lack, lowers a stretch of H by about 4%, or more if it's hydrogen-bonded. Against 31 measured bands of groups on semiconductors, r²SCAN+rVV10's wavenumbers (with anharmonicity for stretches of H, and otherwise harmonic) are a median 0.6% off, or 12 cm⁻¹, with 12 too high. 30 are within 6%, and the worst is 7% off. Of 23 differences of 20 cm⁻¹ or more between like bands, 23 have the right sign, and their median error is 30%. That passed our marks, which were a median of 2.5%, nine in ten within 6%, four signs in five, and differences to 50%."], "members": [{"member": "(001)-2×1, at the two atoms of one dimer (bare Si and bare Si)", "note": "Here it's the mean Si–H stretch of SiH₃ on Si.", "r²SCAN+rVV10": 2209.0, "rev-vdW-DF2": 2141.0, "PBEsol": 2138.0}, {"member": "(110), at two bonded surface atoms (bare Si and bare Si)", "note": "Here it's the mean Si–H stretch of SiH₃ on Si.", "r²SCAN+rVV10": 2211.0, "rev-vdW-DF2": 2141.0, "PBEsol": 2141.0}, {"member": "(111), at two neighbouring top atoms (bare Si and bare Si)", "note": "Here it's the mean Si–H stretch of SiH₃ on Si.", "r²SCAN+rVV10": 2213.0, "rev-vdW-DF2": 2146.0, "PBEsol": 2148.0}], "agreement": {"margin": 10.0, "all methods": {"on_each_member's_sign": {"agree": 3, "disagree": 0}, "on_each_pair's_order": {"agree": 0, "disagree": 0, "too_close_to_tell": 3}}, "rev-vdW-DF2 against r²SCAN+rVV10": {"on_each_member's_sign": {"agree": 3, "disagree": 0}, "on_each_pair's_order": {"agree": 0, "disagree": 0, "too_close_to_tell": 3}, "mean_difference": -68.3, "mean_absolute_difference_as_percent_of_the_mean_size": 3.1, "mean_absolute_difference_in_changes_between_members_as_percent_of_their_mean_size": null}, "PBEsol against r²SCAN+rVV10": {"on_each_member's_sign": {"agree": 3, "disagree": 0}, "on_each_pair's_order": {"agree": 0, "disagree": 0, "too_close_to_tell": 3}, "mean_difference": -68.7, "mean_absolute_difference_as_percent_of_the_mean_size": 3.1, "mean_absolute_difference_in_changes_between_members_as_percent_of_their_mean_size": null}}}, {"quantity": "the harmonic wavenumber of the mean M–H stretch of MH₂, after the step, in cm⁻¹", "methods_and_checks": ["Plane-wave PAW DFT on slabs in VASP 6.6.1, with each method's force constants at its own minimum, for the atoms around the named group alone. In the quantity's name, M stands for an added group's central atom, A for one of the face's own atoms other than C, N, O or a chalcogen, and Hal for a halogen. A mean is over r²SCAN+rVV10's modes of that motion, by our code's assignment, whatever their phase or intensity, so neither it nor a highest mode need be where a member's band peaks. The other methods' modes are matched to those. Anharmonicity, which these values lack, lowers a stretch of H by about 4%, or more if it's hydrogen-bonded. Against 31 measured bands of groups on semiconductors, r²SCAN+rVV10's wavenumbers (with anharmonicity for stretches of H, and otherwise harmonic) are a median 0.6% off, or 12 cm⁻¹, with 12 too high. 30 are within 6%, and the worst is 7% off. Of 23 differences of 20 cm⁻¹ or more between like bands, 23 have the right sign, and their median error is 30%. That passed our marks, which were a median of 2.5%, nine in ten within 6%, four signs in five, and differences to 50%."], "members": [{"member": "(001)-2×1, at the two atoms of one dimer (bare Si and bare Si)", "note": "Here it's the mean Si–H stretch of SiH₂ on two Si.", "r²SCAN+rVV10": 2178.0, "rev-vdW-DF2": 2107.0, "PBEsol": 2117.0}, {"member": "(110), at two bonded surface atoms (bare Si and bare Si)", "note": "Here it's the mean Si–H stretch of SiH₂ on two Si.", "r²SCAN+rVV10": 2168.0, "rev-vdW-DF2": 2095.0, "PBEsol": 2099.0}, {"member": "(111), at two neighbouring top atoms (bare Si and bare Si)", "note": "Here it's the mean Si–H stretch of SiH₂ on two Si.", "r²SCAN+rVV10": 2178.0, "rev-vdW-DF2": 2109.0, "PBEsol": 2114.0}], "agreement": {"margin": 10.0, "all methods": {"on_each_member's_sign": {"agree": 3, "disagree": 0}, "on_each_pair's_order": {"agree": 0, "disagree": 0, "too_close_to_tell": 3}}, "rev-vdW-DF2 against r²SCAN+rVV10": {"on_each_member's_sign": {"agree": 3, "disagree": 0}, "on_each_pair's_order": {"agree": 0, "disagree": 0, "too_close_to_tell": 3}, "mean_difference": -71.0, "mean_absolute_difference_as_percent_of_the_mean_size": 3.3, "mean_absolute_difference_in_changes_between_members_as_percent_of_their_mean_size": null}, "PBEsol against r²SCAN+rVV10": {"on_each_member's_sign": {"agree": 3, "disagree": 0}, "on_each_pair's_order": {"agree": 0, "disagree": 0, "too_close_to_tell": 3}, "mean_difference": -64.7, "mean_absolute_difference_as_percent_of_the_mean_size": 3.0, "mean_absolute_difference_in_changes_between_members_as_percent_of_their_mean_size": null}}}, {"quantity": "the harmonic wavenumber of the mean A–H stretch of AH, after the step, in cm⁻¹", "methods_and_checks": ["Plane-wave PAW DFT on slabs in VASP 6.6.1, with each method's force constants at its own minimum, for the atoms around the named group alone. In the quantity's name, M stands for an added group's central atom, A for one of the face's own atoms other than C, N, O or a chalcogen, and Hal for a halogen. A mean is over r²SCAN+rVV10's modes of that motion, by our code's assignment, whatever their phase or intensity, so neither it nor a highest mode need be where a member's band peaks. The other methods' modes are matched to those. Anharmonicity, which these values lack, lowers a stretch of H by about 4%, or more if it's hydrogen-bonded. Against 31 measured bands of groups on semiconductors, r²SCAN+rVV10's wavenumbers (with anharmonicity for stretches of H, and otherwise harmonic) are a median 0.6% off, or 12 cm⁻¹, with 12 too high. 30 are within 6%, and the worst is 7% off. Of 23 differences of 20 cm⁻¹ or more between like bands, 23 have the right sign, and their median error is 30%. That passed our marks, which were a median of 2.5%, nine in ten within 6%, four signs in five, and differences to 50%."], "members": [{"member": "(001)-2×1, at the two atoms of one dimer (bare Si and bare Si)", "note": "Here it's the mean Si–H stretch of SiH on three Si.", "r²SCAN+rVV10": 2154.0, "rev-vdW-DF2": 2077.0, "PBEsol": 2093.0}, {"member": "(110), at two bonded surface atoms (bare Si and bare Si)", "note": "Here it's the mean Si–H stretch of SiH on three Si.", "r²SCAN+rVV10": 2141.0, "rev-vdW-DF2": 2064.0, "PBEsol": 2078.0}, {"member": "(111), at two neighbouring top atoms (bare Si and bare Si)", "note": "Here it's the mean Si–H stretch of SiH on three Si.", "r²SCAN+rVV10": 2141.0, "rev-vdW-DF2": 2067.0, "PBEsol": 2084.0}], "agreement": {"margin": 10.0, "all methods": {"on_each_member's_sign": {"agree": 3, "disagree": 0}, "on_each_pair's_order": {"agree": 1, "disagree": 0, "too_close_to_tell": 2}}, "rev-vdW-DF2 against r²SCAN+rVV10": {"on_each_member's_sign": {"agree": 3, "disagree": 0}, "on_each_pair's_order": {"agree": 1, "disagree": 0, "too_close_to_tell": 2}, "mean_difference": -76.0, "mean_absolute_difference_as_percent_of_the_mean_size": 3.5, "mean_absolute_difference_in_changes_between_members_as_percent_of_their_mean_size": null}, "PBEsol against r²SCAN+rVV10": {"on_each_member's_sign": {"agree": 3, "disagree": 0}, "on_each_pair's_order": {"agree": 1, "disagree": 0, "too_close_to_tell": 2}, "mean_difference": -60.3, "mean_absolute_difference_as_percent_of_the_mean_size": 2.8, "mean_absolute_difference_in_changes_between_members_as_percent_of_their_mean_size": null}}}, {"quantity": "the harmonic wavenumber of the mean umbrella of MH₃, after the step, in cm⁻¹", "methods_and_checks": ["Plane-wave PAW DFT on slabs in VASP 6.6.1, with each method's force constants at its own minimum, for the atoms around the named group alone. In the quantity's name, M stands for an added group's central atom, A for one of the face's own atoms other than C, N, O or a chalcogen, and Hal for a halogen. A mean is over r²SCAN+rVV10's modes of that motion, by our code's assignment, whatever their phase or intensity, so neither it nor a highest mode need be where a member's band peaks. The other methods' modes are matched to those. Anharmonicity, which these values lack, lowers a stretch of H by about 4%, or more if it's hydrogen-bonded. Against 31 measured bands of groups on semiconductors, r²SCAN+rVV10's wavenumbers (with anharmonicity for stretches of H, and otherwise harmonic) are a median 0.6% off, or 12 cm⁻¹, with 12 too high. 30 are within 6%, and the worst is 7% off. Of 23 differences of 20 cm⁻¹ or more between like bands, 23 have the right sign, and their median error is 30%. That passed our marks, which were a median of 2.5%, nine in ten within 6%, four signs in five, and differences to 50%."], "members": [{"member": "(001)-2×1, at the two atoms of one dimer (bare Si and bare Si)", "note": "Here it's the mean umbrella of SiH₃ on Si.", "r²SCAN+rVV10": 865.0, "rev-vdW-DF2": 838.0, "PBEsol": 812.0}, {"member": "(110), at two bonded surface atoms (bare Si and bare Si)", "note": "Here it's the mean umbrella of SiH₃ on Si.", "r²SCAN+rVV10": 866.0, "rev-vdW-DF2": 839.0, "PBEsol": 811.0}, {"member": "(111), at two neighbouring top atoms (bare Si and bare Si)", "note": "Here it's the mean umbrella of SiH₃ on Si.", "r²SCAN+rVV10": 866.0, "rev-vdW-DF2": 839.0, "PBEsol": 813.0}], "agreement": {"margin": 10.0, "all methods": {"on_each_member's_sign": {"agree": 3, "disagree": 0}, "on_each_pair's_order": {"agree": 0, "disagree": 0, "too_close_to_tell": 3}}, "rev-vdW-DF2 against r²SCAN+rVV10": {"on_each_member's_sign": {"agree": 3, "disagree": 0}, "on_each_pair's_order": {"agree": 0, "disagree": 0, "too_close_to_tell": 3}, "mean_difference": -27.0, "mean_absolute_difference_as_percent_of_the_mean_size": 3.1, "mean_absolute_difference_in_changes_between_members_as_percent_of_their_mean_size": null}, "PBEsol against r²SCAN+rVV10": {"on_each_member's_sign": {"agree": 3, "disagree": 0}, "on_each_pair's_order": {"agree": 0, "disagree": 0, "too_close_to_tell": 3}, "mean_difference": -53.7, "mean_absolute_difference_as_percent_of_the_mean_size": 6.2, "mean_absolute_difference_in_changes_between_members_as_percent_of_their_mean_size": null}}}, {"quantity": "the harmonic wavenumber of the mean scissor of MH₂, after the step, in cm⁻¹", "methods_and_checks": ["Plane-wave PAW DFT on slabs in VASP 6.6.1, with each method's force constants at its own minimum, for the atoms around the named group alone. In the quantity's name, M stands for an added group's central atom, A for one of the face's own atoms other than C, N, O or a chalcogen, and Hal for a halogen. A mean is over r²SCAN+rVV10's modes of that motion, by our code's assignment, whatever their phase or intensity, so neither it nor a highest mode need be where a member's band peaks. The other methods' modes are matched to those. Anharmonicity, which these values lack, lowers a stretch of H by about 4%, or more if it's hydrogen-bonded. Against 31 measured bands of groups on semiconductors, r²SCAN+rVV10's wavenumbers (with anharmonicity for stretches of H, and otherwise harmonic) are a median 0.6% off, or 12 cm⁻¹, with 12 too high. 30 are within 6%, and the worst is 7% off. Of 23 differences of 20 cm⁻¹ or more between like bands, 23 have the right sign, and their median error is 30%. That passed our marks, which were a median of 2.5%, nine in ten within 6%, four signs in five, and differences to 50%."], "members": [{"member": "(001)-2×1, at the two atoms of one dimer (bare Si and bare Si)", "note": "Here it's the mean scissor of SiH₂ on two Si.", "r²SCAN+rVV10": 915.0, "rev-vdW-DF2": 884.0, "PBEsol": 864.0}, {"member": "(110), at two bonded surface atoms (bare Si and bare Si)", "note": "Here it's the mean scissor of SiH₂ on two Si.", "r²SCAN+rVV10": 909.0, "rev-vdW-DF2": 878.0, "PBEsol": 855.0}, {"member": "(111), at two neighbouring top atoms (bare Si and bare Si)", "note": "Here it's the mean scissor of SiH₂ on two Si.", "r²SCAN+rVV10": 911.0, "rev-vdW-DF2": 881.0, "PBEsol": 860.0}], "agreement": {"margin": 10.0, "all methods": {"on_each_member's_sign": {"agree": 3, "disagree": 0}, "on_each_pair's_order": {"agree": 0, "disagree": 0, "too_close_to_tell": 3}}, "rev-vdW-DF2 against r²SCAN+rVV10": {"on_each_member's_sign": {"agree": 3, "disagree": 0}, "on_each_pair's_order": {"agree": 0, "disagree": 0, "too_close_to_tell": 3}, "mean_difference": -30.7, "mean_absolute_difference_as_percent_of_the_mean_size": 3.4, "mean_absolute_difference_in_changes_between_members_as_percent_of_their_mean_size": null}, "PBEsol against r²SCAN+rVV10": {"on_each_member's_sign": {"agree": 3, "disagree": 0}, "on_each_pair's_order": {"agree": 0, "disagree": 0, "too_close_to_tell": 3}, "mean_difference": -52.0, "mean_absolute_difference_as_percent_of_the_mean_size": 5.7, "mean_absolute_difference_in_changes_between_members_as_percent_of_their_mean_size": null}}}]}